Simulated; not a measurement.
{"material": "amorphous LaAlO₃", "defect": "Se in place of Al", "method": "These results are calculated by density functional theory, in the hybrid HSE06 unless a key names another functional. The film is modelled by 6 periodic cells, with no surface, which were chosen from 8 for a low energy and a wide gap. First the learned potential PET-MAD-S 1.6 quenched them from the melt at about 60 K/ps, with springs to keep hot anions from pairing. r²SCAN then aged each by keeping whichever of over 100 local disturbances lowered it, and r²SCAN+rVV10 relaxed it to zero stress. Plain r²SCAN then relaxed its atoms once more. Each site is a random Al atom of a cell. The film only relaxes about the defect, and isn't melted or annealed with it, so an impurity that was there during growth may be bonded otherwise. Our plane-wave PAW DFT code relaxed each charge at fixed volume and spin, first in r²SCAN (500 eV) from distorted starts and from the neighbouring charges' structures, and then in HSE06 (450 eV) from the best of those, and at some sites also from the bond that two holes make in the cell with nothing added, at the k-point (¼, ¼, ¼), with Γ too for the band edges. Spin–orbit coupling and zero-point motion are left out. Charged cells have Kumagai and Oba's correction, and vertical levels that of Gake et al., both in our own code, with the film's dielectric constants from perturbation theory in r²SCAN, at Γ in one to three of its cells. A carrier that is trapped away from the defect gets a point charge of its own, even in a neutral cell. Where such a neutral has one pair and no spin, the defect's point charge is shifted by the dipole of the ions' moves. With a distant carrier the correction is rough, and can be off by more than the error stated below.", "known_error": "In our tests, mostly on vacancies, H and main-group guests in oxides and nitrides, a site's thermodynamic level in HSE06 moved by 0.05 eV in VASP at the same structures (root mean square), by 0.2 in a cell four times as large, and by 0.2 with 60% more starts, which moved a mean of six sites by 0.1. Most hardly moved, and a few by 1 eV or more. Those starts moved HSE06's vertical levels by 0.4 eV, and formation energies in both HSE06 and r²SCAN by 0.2, apart from two sites in Si₃N₄. Where we compared them, HSE06's gaps of such cells lay from about 1.5 eV under measured ones (SiO₂ and AlN) to about 1 over (Nb₂O₅), so whether a level near an edge is in a real film's gap isn't settled.", "check_against_measurements": "In HSE06, eleven vertical levels in amorphous oxides were 0.9 eV from measured absorption, photoemission and detrapping energies (root mean square), which misses our bar of 0.6, though an absorption also has the attraction that these leave out. The error in a change was 1.2 eV, against 2.1 for predicting none. HSE06's thermodynamic levels in two silicate glasses failed against redox potentials in melts: under 80% of pairs were in order, and changes were worse than predicting none. A melt compensates each charge and these cells don't, and the errors follow the defect's charge, by about 1 eV for each unit.", "definitions": "A level is the Fermi level at which two relaxed charges are equal in energy, whatever barrier lies between them. A vertical level keeps the atoms of its first charge, and has no attraction between electron and hole. Each method's edges are its own highest filled and lowest empty levels of the same cell with nothing added. They can be tail states, and they and the film's own traps can lie on the miscoordinated atoms that a fast quench leaves. U is the level at which a charge gains an electron less that at which it loses one. It is given only at sites where every carrier is on or beside the defect, and the spin on the Se changes in both steps with no bond between anions made or broken, so its mean needn't be the difference of the mean levels. A carrier counts as spread if under about half of it lies in a sphere of 15 atoms' volume. So small a cell can't hold a shallow, hydrogen-like state. A state with no unpaired electron is spin-restricted. Each method has its own state of each charge, which is the lowest that it found before any correction, except that one with a spread carrier has to be 0.7 eV lower to count, and one with a carrier trapped elsewhere 0.5 eV. Charges that weren't tried can be lower, as the film itself can trap further carriers. A bond is any contact within 0.45 Å of the covalent radii's sum that no third atom bridges at over 80°. But two cations, or two anions, that have two N or O neighbours in common count as bonded only if they share a filled orbital near the gap. Formation energies have the Fermi level at the method's own valence edge, and exchange atoms with trigonal Se and fcc Al. They leave out what the glass itself gained, where undoing the defect shows a gain. If the Se held all the change, its formal valence would be the charge plus 3. An atom's spin or share is that in its Voronoi cell. Where a state lists contacts between the film's cations, two that have an N or O neighbour in common appear only if they share a filled orbital near the gap. A real bond can be missing from that list.", "charges_tried": ["+3", "+2", "+1", "0"], "site": "5 of 6", "place_angstrom": [7.37, 9.77, 1.69], "bonds_of_the_Al_that_was_there_in_r2scan": "O at 1.72, O at 1.75, O at 1.75, O at 1.82 Å", "the_host_cells_atoms_by_number_of_bonds_in_r2scan": {"Al": {"4": 17, "5": 4}, "La": {"5": 2, "6": 3, "7": 13, "8": 3}, "O": {"3": 23, "4": 38, "5": 2}}, "structure_before_relaxing_made_from_the_r2scan_host": {"lattice_angstrom": [[12.096, -0.073, 0.108], [-0.079, 11.02, -0.047], [0.104, -0.046, 11.244]], "positions_angstrom": {"Al1": [0.77, 8.32, 5.55], "Al2": [2.89, 8.77, 4.11], "Al3": [4.6, 5.72, 1.09], "Al4": [5.71, 1.34, 2.55], "Al5": [9.34, 0.6, 2.74], "Al6": [5.94, 9.63, 8.11], "Al7": [11.64, 0.06, 6.78], "Al8": [9.26, 5.46, 4.61], "Al9": [7.1, 4.08, 8.03], "Al10": [11.42, 5.72, 6.35], "Al11": [1.93, 6.3, 7.54], "Al12": [6.08, 7.78, 10.46], "Al13": [5.08, 6.49, 6.6], "Al14": [11.59, 6.5, 3.32], "Al15": [3.02, 8.82, 7.15], "Al16": [7.51, 5.33, 10.33], "Al17": [8.92, 10.6, 7.87], "Al18": [12.08, 1.27, 9.54], "Al19": [9.85, -0.16, 10.96], "Al20": [2.77, 9.16, 10.23], "La21": [2.31, 1.0, 4.18], "La22": [10.64, 4.57, 9.66], "La23": [2.7, 2.01, 0.45], "La24": [9.86, 9.1, 4.39], "La25": [9.48, 7.28, 0.85], "La26": [8.74, 2.22, 5.39], "La27": [1.43, 6.04, 11.43], "La28": [11.6, 3.18, 2.11], "La29": [7.63, 3.83, 2.19], "La30": [2.76, 5.39, 3.71], "La31": [8.23, 7.25, 7.61], "La32": [3.66, 0.78, 8.26], "La33": [4.22, 4.38, 9.4], "La34": [6.47, 6.92, 3.92], "La35": [6.75, 1.45, 10.27], "La36": [4.19, 9.48, 1.5], "La37": [0.3, 10.07, 1.31], "La38": [5.9, 10.49, 5.09], "La39": [1.32, 3.11, 7.17], "La40": [5.02, 3.24, 5.57], "La41": [11.62, 8.39, 9.1], "O42": [11.49, 2.68, 8.63], "O43": [7.3, 10.29, 7.16], "O44": [4.6, 9.65, 7.0], "O45": [2.32, 9.49, 5.63], "O46": [11.35, 8.01, 2.48], "O47": [9.45, 2.34, 2.91], "O48": [8.75, 7.04, 5.16], "O49": [3.62, 3.14, 7.52], "O50": [7.16, 2.69, 7.01], "O51": [4.24, 8.27, 10.6], "O52": [6.11, 10.66, 2.53], "O53": [11.71, 9.58, 5.78], "O54": [2.76, 3.28, 4.66], "O55": [4.47, 2.16, 10.04], "O56": [4.62, 8.75, 3.91], "O57": [11.27, 0.91, 11.1], "O58": [-0.23, -0.1, 8.42], "O59": [3.54, 6.91, 1.84], "O60": [8.41, 5.06, 8.61], "O61": [12.29, 3.92, 11.41], "O62": [4.32, 0.97, 5.65], "O63": [11.53, 6.98, 5.07], "O64": [2.51, 9.65, 8.6], "O65": [7.77, 4.57, 4.43], "O66": [1.98, 5.44, 9.04], "O67": [6.65, 3.78, 9.73], "O68": [1.1, 1.65, 2.17], "O69": [12.77, 1.2, 6.09], "O70": [11.29, 6.51, 10.73], "O71": [5.56, -0.17, 9.3], "O72": [1.31, 8.35, 10.8], "O73": [10.83, -0.25, 2.89], "O74": [5.66, 6.04, -0.34], "O75": [2.19, 9.79, 2.88], "O76": [5.73, 5.24, 2.34], "O77": [1.04, 5.3, 6.37], "O78": [2.63, 10.62, 0.06], "O79": [8.4, 11.07, 4.15], "O80": [8.85, 0.26, 9.56], "O81": [6.43, 9.0, 0.47], "O82": [10.46, 9.27, 11.1], "O83": [8.1, 8.48, 2.64], "O84": [10.34, 4.51, 5.63], "O85": [10.87, 6.28, 7.9], "O86": [10.03, 5.63, 3.01], "O87": [1.72, 1.71, 9.43], "O88": [9.61, 9.0, 7.96], "O89": [6.29, 7.61, 6.07], "O90": [1.84, 7.41, 4.37], "O91": [8.64, 4.79, 0.24], "O92": [3.54, 7.05, 7.26], "O93": [5.81, 5.16, 7.52], "O94": [4.0, 1.18, 2.36], "O95": [3.38, 4.54, 0.5], "O96": [6.25, 8.08, 8.74], "O97": [9.91, 0.51, 6.69], "O98": [7.94, 7.06, 10.34], "O99": [1.18, 7.84, 7.22], "O100": [4.66, 5.67, 5.09], "O101": [8.62, 0.02, 1.17], "O102": [6.44, 2.14, 1.2], "O103": [12.73, 5.33, 2.68], "O104": [6.43, 2.05, 4.0], "Se105": [7.37, 9.77, 1.69]}}, "gap_in_hse06_ev": 5.19, "gap_in_r2scan_ev": 4.09, "levels": [{"charges": "+3/+2", "above_valence_edge_in_hse06_ev": 1.32, "below_conduction_edge_in_hse06_ev": 3.88, "above_valence_edge_in_r2scan_ev": 0.15, "notes_on_hse06": ["Here a carrier lies mainly on the film's atoms beyond the defect's first neighbours at charge +3 and +2, in a trap that the film has anyway or that the defect made."]}, {"charges": "+2/+1", "above_valence_edge_in_hse06_ev": 0.49, "below_conduction_edge_in_hse06_ev": 4.7, "above_valence_edge_in_r2scan_ev": -0.17, "notes_on_hse06": ["Here a carrier lies mainly on the film's atoms beyond the defect's first neighbours at charge +2, in a trap that the film has anyway or that the defect made."]}, {"charges": "+1/0", "above_valence_edge_in_hse06_ev": 3.22, "below_conduction_edge_in_hse06_ev": 1.98, "above_valence_edge_in_r2scan_ev": 2.29}, {"charges": "+3/+1", "above_valence_edge_in_hse06_ev": 0.91, "below_conduction_edge_in_hse06_ev": 4.29, "above_valence_edge_in_r2scan_ev": -0.01, "notes_on_hse06": ["Here a carrier lies mainly on the film's atoms beyond the defect's first neighbours at charge +3, in a trap that the film has anyway or that the defect made."]}], "vertical_levels": [{"from_charge": "+1", "to_charge": "0", "above_valence_edge_in_hse06_ev": 5.23, "below_conduction_edge_in_hse06_ev": -0.03, "notes_on_hse06": ["Here it lies within the conduction band."]}, {"from_charge": "0", "to_charge": "+1", "above_valence_edge_in_hse06_ev": 0.74, "below_conduction_edge_in_hse06_ev": 4.46}], "states_in_hse06": [{"charge": "+3", "unpaired_electrons": 0, "carriers": "some trapped elsewhere in the film", "lowest_of_the_charges_tried_at_fermi_levels": "below 0.91 eV", "formation_energy_in_r2scan_ev": 5.6, "correction_included_in_hse06_ev": 1.13, "bonds_of_the_added_Se": "O at 1.70, O at 1.71, O at 1.75 Å", "new_bonds_between_anions": ["O52–O79 at 1.45 Å"], "trapped_pairs": [{"what": "two holes, in a new bond", "mainly_on": [{"atom": "O52", "from_the_added_atom_angstrom": 3.3, "bonds": "O at 1.45, Al at 1.83, La at 2.58 Å"}, {"atom": "O79", "from_the_added_atom_angstrom": 3.7, "bonds": "O at 1.45, Al at 1.86, La at 2.67 Å"}]}], "other_minima": [{"uncorrected_energy_over_this_in_hse06_ev": 0.2, "unpaired_electrons": 0}, {"uncorrected_energy_over_this_in_hse06_ev": 0.53, "unpaired_electrons": 0, "carriers": "on or beside the defect"}, {"uncorrected_energy_over_this_in_hse06_ev": 0.83, "unpaired_electrons": 2}], "unpaired_electrons_tried_in_either_method": [0, 2], "starts": {"HSE06": 4, "r²SCAN": 15}, "largest_force_ev_per_angstrom": 0.024, "relaxed_positions_of_atoms_that_moved_over_0.15_angstrom": {"Al2": [2.76, 8.7, 4.1], "Al4": [5.93, 1.2, 2.79], "Al5": [9.28, 0.76, 2.42], "Al6": [6.01, 9.63, 8.26], "Al7": [11.58, 0.14, 6.6], "Al8": [9.4, 5.63, 4.45], "Al9": [7.1, 4.24, 8.13], "Al12": [5.49, 7.7, 10.28], "Al14": [12.09, 6.65, 3.51], "Al17": [8.91, 10.67, 7.71], "Al19": [9.89, 0.0, 10.83], "Al20": [2.56, 9.3, 10.24], "La23": [3.31, 1.96, 0.83], "La24": [10.0, 9.16, 4.19], "La25": [10.09, 6.88, 1.07], "La26": [8.84, 2.52, 5.38], "La27": [1.53, 6.11, 11.33], "La28": [11.76, 3.29, 2.19], "La30": [2.99, 5.33, 3.56], "La31": [8.29, 7.34, 7.35], "La35": [6.91, 1.44, 10.38], "La36": [4.07, 9.37, 1.57], "La37": [0.31, 10.31, 1.27], "La38": [5.67, 10.26, 5.27], "La41": [11.5, 8.51, 9.1], "O44": [4.57, 9.58, 7.25], "O46": [11.51, 8.09, 2.62], "O48": [8.72, 7.22, 4.85], "O50": [7.32, 2.99, 6.99], "O51": [3.85, 8.14, 10.44], "O52": [6.73, 10.64, 2.95], "O53": [11.75, 9.66, 5.64], "O54": [3.1, 3.19, 4.28], "O56": [4.49, 8.61, 3.88], "O57": [11.48, 0.78, 10.98], "O58": [-0.34, -0.01, 8.22], "O60": [8.25, 5.43, 8.77], "O61": [11.95, 4.23, 11.54], "O63": [11.47, 7.05, 5.21], "O64": [2.35, 9.74, 8.6], "O65": [7.89, 4.8, 4.12], "O68": [1.32, 1.68, 2.12], "O69": [12.68, 1.34, 5.91], "O70": [11.45, 6.6, 10.51], "O71": [5.7, -0.26, 9.54], "O72": [1.15, 8.55, 10.92], "O73": [10.69, -0.14, 2.8], "O79": [8.05, 10.85, 3.51], "O80": [8.92, 0.35, 9.38], "O81": [6.07, 8.51, 0.53], "O82": [10.23, 9.33, 11.14], "O83": [8.21, 8.24, 1.97], "O84": [10.17, 4.64, 5.72], "O85": [10.69, 6.36, 7.9], "O86": [10.5, 5.62, 3.1], "O87": [1.74, 1.73, 9.18], "O88": [9.59, 9.06, 7.8], "O90": [1.63, 7.37, 4.27], "O94": [4.32, 0.58, 2.69], "O96": [6.39, 8.05, 8.87], "O97": [9.81, 0.5, 6.39], "O98": [8.23, 7.32, 10.78], "O101": [8.69, 0.78, 0.79], "O102": [6.07, 2.09, 1.31], "O103": [13.01, 5.4, 2.62], "O104": [6.63, 2.14, 4.08], "Se105": [7.79, 8.79, 0.41]}}, {"charge": "+2", "unpaired_electrons": 1, "carriers": "some trapped elsewhere in the film", "formation_energy_in_r2scan_ev": 5.75, "correction_included_in_hse06_ev": 0.64, "bonds_of_the_added_Se": "O at 1.68, O at 1.72, O at 1.76 Å", "atoms_with_most_spin": [{"atom": "O98", "spin": 0.68, "from_the_added_atom_angstrom": 3.1, "bonds": "Al at 1.89, Al at 2.04, La at 2.62 Å"}, {"atom": "O96", "spin": 0.25, "from_the_added_atom_angstrom": 4.0, "bonds": "Al at 1.76, Al at 1.77, La at 2.56 Å"}], "other_minima": [{"uncorrected_energy_over_this_in_hse06_ev": 0.67, "unpaired_electrons": 1, "carriers": "on or beside the defect"}, {"uncorrected_energy_over_this_in_hse06_ev": 2.0, "unpaired_electrons": 1}, {"uncorrected_energy_over_this_in_hse06_ev": 3.24, "unpaired_electrons": 1}], "unpaired_electrons_tried_in_either_method": [1], "starts": {"HSE06": 4, "r²SCAN": 23}, "largest_force_ev_per_angstrom": 0.031, "relaxed_positions_of_atoms_that_moved_over_0.15_angstrom": {"Al6": [6.05, 9.59, 8.25], "Al12": [5.8, 7.65, 10.55], "Al19": [9.93, -0.03, 10.97], "La24": [9.93, 9.27, 4.39], "La25": [9.69, 7.25, 0.89], "La31": [8.33, 7.27, 7.38], "La36": [3.99, 9.45, 1.59], "O44": [4.69, 9.59, 7.16], "O48": [8.71, 7.19, 4.95], "O52": [6.25, 10.55, 2.14], "O57": [11.45, 0.89, 11.11], "O59": [3.46, 6.78, 1.81], "O60": [8.28, 5.23, 8.62], "O61": [12.1, 4.03, 11.42], "O65": [7.71, 4.71, 4.31], "O71": [5.7, -0.29, 9.52], "O74": [5.54, 5.93, -0.42], "O81": [6.1, 8.31, 1.01], "O83": [8.16, 8.76, 2.38], "O91": [8.55, 5.0, 0.22], "O94": [4.08, 0.9, 2.38], "O96": [6.41, 8.0, 8.92], "O98": [7.79, 7.19, 10.44], "O101": [8.73, 0.48, 1.06], "O102": [6.32, 2.25, 1.19], "Se105": [7.3, 9.58, 1.2]}}, {"charge": "+1", "unpaired_electrons": 0, "carriers": "on or beside the defect", "lowest_of_the_charges_tried_at_fermi_levels": "above 0.91 eV and below 3.22 eV", "formation_energy_in_r2scan_ev": 5.58, "correction_included_in_hse06_ev": 0.22, "bonds_of_the_added_Se": "O at 1.68, O at 1.72, O at 1.73 Å", "unpaired_electrons_tried_in_either_method": [0, 2], "starts": {"HSE06": 2, "r²SCAN": 22}, "largest_force_ev_per_angstrom": 0.017, "relaxed_positions_of_atoms_that_moved_over_0.15_angstrom": {"Al12": [5.95, 7.62, 10.51], "La36": [3.99, 9.44, 1.57], "O47": [9.5, 2.42, 3.06], "O48": [8.7, 7.18, 5.01], "O52": [6.25, 10.55, 2.18], "O57": [11.46, 0.88, 11.1], "O59": [3.47, 6.78, 1.84], "O60": [8.33, 5.22, 8.64], "O65": [7.69, 4.69, 4.35], "O71": [5.69, -0.22, 9.44], "O74": [5.53, 5.91, -0.42], "O81": [6.1, 8.32, 1.04], "O83": [8.14, 8.73, 2.44], "O94": [4.07, 0.9, 2.37], "O98": [7.82, 7.08, 10.63], "O101": [8.76, 0.5, 1.08], "O102": [6.31, 2.23, 1.18], "Se105": [7.3, 9.55, 1.24]}}, {"charge": "0", "unpaired_electrons": 1, "carriers": "on or beside the defect", "lowest_of_the_charges_tried_at_fermi_levels": "above 3.22 eV", "formation_energy_in_r2scan_ev": 7.87, "bonds_of_the_added_Se": "O at 1.71, O at 1.73, O at 2.31 Å", "atoms_with_most_spin": [{"atom": "Se105", "spin": 0.52}, {"atom": "O52", "spin": 0.21, "from_the_added_atom_angstrom": 2.3, "bonds": "Al at 1.77, Se at 2.31, La at 2.38, La at 2.51 Å"}], "unpaired_electrons_tried_in_either_method": [1], "starts": {"HSE06": 2, "r²SCAN": 14}, "largest_force_ev_per_angstrom": 0.041, "relaxed_positions_of_atoms_that_moved_over_0.15_angstrom": {"Al12": [5.96, 7.61, 10.48], "Al19": [9.97, -0.02, 10.94], "La24": [9.88, 9.25, 4.39], "La35": [6.89, 1.45, 10.36], "O47": [9.49, 2.45, 3.05], "O48": [8.73, 7.17, 5.08], "O57": [11.52, 0.86, 11.04], "O59": [3.39, 6.74, 1.79], "O65": [7.72, 4.73, 4.35], "O71": [5.73, -0.22, 9.4], "O74": [5.54, 5.9, -0.41], "O81": [6.14, 8.3, 0.99], "O98": [7.83, 7.04, 10.52], "O101": [8.8, 0.61, 0.99], "Se105": [7.44, 9.4, 1.28]}}]}